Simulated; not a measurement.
{"formula": "Sr3TeO6", "space_group": "R-3", "property": "band gap", "method": {"name": "HSE06, without phonons or spin–orbit coupling, but for the values that name the coupling", "program": "dft", "known_error": "In our tests on crystals other than halides to which it gave 4 to 6 eV, HSE06 missed 14 measured band gaps by 0.4 eV on average, nearly always too narrow, and 28 edges of absorption by as much, either way."}, "notes": ["The change that spin–orbit coupling makes to the gap is from HSE06 made self-consistent with it.", "Coordinates of k are in the reciprocal axes of the conventional cell."], "caution": "The crystal's structure or ground state is in some doubt; see the notes after the results.", "values": {"band_gap_eV": 4.54, "gap_type": "indirect", "valence_top_at": "zone-boundary point k = (0.5, 0.5, 0)", "conduction_bottom_at": "Γ", "least_direct_gap_eV": 4.7, "least_direct_gap_at": "Γ", "band_gap_with_spin_orbit_eV": 4.55, "least_direct_gap_with_spin_orbit_eV": 4.7}, "structure": {"cell": {"a": 9.868, "c": 11.546}, "sites": [["Sr", "18f", 0.0375, 0.2689, 0.2088], ["Te", "3a", 0, 0, 0], ["Te", "3b", 0, 0, 0.5], ["O", "18f", 0.0251, 0.1705, 0.9012], ["O", "18f", 0.0264, 0.1769, 0.4072]], "relaxed_in": "r²SCAN", "starting_structure": "a calculated one from the Alexandria database"}, "ground_state": {"method": "r²SCAN", "program": "dft", "energy_above_hull_meV_per_atom": 37, "band_gap_eV": 3.45, "band_gap_with_spin_orbit_eV": 3.46, "magnetic_order": "none"}, "notes_on_the_results": {"notes": ["The remaining notes are on the crystal's structure and ground state.", "The crystal lies 37 meV per atom above another structure of this formula, a measured one (COD 8104520) in space group P-1."]}, "run_times": {"this_property": ["HSE06 single point with band energies, 2 runs (20 atoms, 3×3×3 k-mesh): 23 s (bands at 1 k-point) and 31 s (bands at 3 k-points) on 16 vCPUs (Intel Xeon).", "HSE06+SOC single point with band energies (20 atoms, 3×3×3 k-mesh, bands at 1 k-point): 64 s on 32 vCPUs (AMD EPYC).", "Together these used 49 vCPU-minutes."]}}